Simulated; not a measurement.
{"formula": "InAl3Sb4", "space_group": "P-43m", "property": "Seebeck coefficient against doping and temperature", "of": {"carriers": "holes"}, "method": {"name": "Boltzmann equation at a constant relaxation time, on HSE06's bands with spin–orbit coupling, as our own script fitted them to its levels and r²SCAN's", "program": "The DFT code and BoltzTraP2 26.3.1"}, "notes": ["BoltzTraP2 interpolated the bands from 105 k-points that symmetry leaves distinct, and misses further points near the edges by about 1 meV.", "Each mass is that of one parabolic band with as many holes and the same conductivity or Seebeck coefficient.", "While one sign of carrier conducts, the coefficient depends on how the relaxation time changes with energy, and not on its length. The second set of values has scattering in proportion to the density of states, which in doped crystals missed measurements by more, nearly always falling short, and sometimes had the wrong sign.", "Doping only moves the Fermi level in the static crystal's bands, which is crude at 10²¹ per cm³. Phonon drag and polarons are left out, and whether the crystal can be so doped or so heated isn't calculated.", "The remaining notes are on the crystal's structure and ground state.", "Without spin–orbit coupling, a narrow gap in r²SCAN+rVV10 of a compound of Sb, Te, Hg or Tl can be too wide as well as too narrow.", "With spin–orbit coupling a gap in r²SCAN+rVV10 is usually too narrow, so it needn't be nearer the real one than the gap without."], "caution": "Some of these results are doubtful; see the notes after them.", "structure": {"cell": {"a": 6.245}, "sites": [["In", "1a", 0, 0, 0], ["Al", "3c", 0, 0.5, 0.5], ["Sb", "4e", 0.2582, 0.2582, 0.2582]], "relaxed_in": "r²SCAN+rVV10", "starting_structure": "an ordered model of a disordered alloy, made by putting other elements into a structure from the Materials Project or the Crystallography Open Database and relaxing it with the learned potential PET-OMat"}, "values": {"net_doping_per_cm3": [1e+18, 1e+19, 1e+20, 1e+21], "seebeck_coefficient_microvolt_per_K": {"300 K": [435, 242, 88, 27], "600 K": [531, 335, 157, 55], "900 K": [592, 396, 210, 83]}, "seebeck_coefficient_with_scattering_by_density_of_states_microvolt_per_K": {"300 K": [380, 192, 52, 6], "600 K": [471, 276, 103, 15], "900 K": [525, 329, 145, 29]}, "conductivity_over_relaxation_time_1e18_per_ohm_m_s": {"300 K": [0.072, 0.71, 6.7, 51], "600 K": [0.067, 0.67, 6.4, 50], "900 K": [0.063, 0.63, 6.0, 49]}, "undoped_seebeck_coefficient_microvolt_per_K": {"600 K": -79, "900 K": -61}, "undoped_seebeck_coefficient_with_scattering_by_density_of_states_microvolt_per_K": {"600 K": -454, "900 K": -188}, "undoped_conductivity_over_relaxation_time_1e18_per_ohm_m_s": {"600 K": 1.6e-05, "900 K": 0.0021}, "undoped_carriers_of_each_sign_per_cm3": {"600 K": 110000000000000.0, "900 K": 1.6e+16}, "fermi_level_below_the_valence_band_top_eV": {"300 K": [-0.06, 0.0, 0.11, 0.43], "600 K": [-0.19, -0.06, 0.09, 0.42], "900 K": [-0.34, -0.15, 0.05, 0.41]}, "conductivity_mass_in_electron_masses": {"300 K": [0.39, 0.4, 0.42, 0.56], "600 K": [0.42, 0.42, 0.44, 0.56], "900 K": [0.45, 0.45, 0.47, 0.57]}, "seebeck_mass_in_electron_masses": {"300 K": [0.63, 0.64, 0.67, 0.9], "600 K": [0.67, 0.67, 0.7, 0.93], "900 K": [0.72, 0.72, 0.75, 0.97]}, "highest_power_factor_over_relaxation_time_1e10_W_per_m_K2_s": {"300 K": 5.4, "600 K": 16, "900 K": 34}, "doping_at_that_power_factor_per_cm3": {"300 K": 5e+19, "600 K": 2e+20, "900 K": 1e+21}, "seebeck_coefficient_at_that_power_factor_microvolt_per_K": {"300 K": 128, "600 K": 114, "900 K": 83}, "with_a_coefficient_of_at_least_100_microvolt_per_K": {"highest_power_factor_over_relaxation_time_1e10_W_per_m_K2_s": {"900 K": 33}, "doping_at_that_power_factor_per_cm3": {"900 K": 6e+20}, "seebeck_coefficient_at_that_power_factor_microvolt_per_K": {"900 K": 100}}, "gap_of_these_bands_eV": 1.27}, "ground_state": {"method": "r²SCAN+rVV10", "program": "dft", "energy_above_hull_meV_per_atom": 6, "magnetic_order": "none"}, "notes_on_the_results": {"notes": ["The bands are r²SCAN's, corrected by a fit to HSE06's own levels at 35 k-points. Near the edges the fit misses a point that is left out of it by about 4 meV, on average.", "The bands have a gap of 1.27 eV, against a gap of 1.00 eV in r²SCAN with spin–orbit coupling.", "Within 0.3 eV of their top, the valence bands have maxima at Γ (one valley, shared by 2 bands).", "The undoped values hang on the gap, and the coefficient above all on the assumption that electrons and holes have the same relaxation time. At 600 and 900 K they hold only for a perfect crystal, since a real one's defects can outnumber so few carriers. At 600 K the coefficient can be tens of μV/K off, since the sums count no state over 18 kT from the Fermi level. At 300 K the gap is too wide for the sums to give them.", "The highest power factor is sought among the dopings of 10¹⁷ to 10²¹ per cm³ that give the coefficient the carriers' own sign, and leave the Fermi level within 0.5 eV of the gap. At 900 K it is still rising at one of those limits. At 900 K its coefficient is under 100 μV/K in size, so the carriers' own conduction of heat would leave a poor thermoelectric."], "on_the_method": {"known_error": "In our only tests with gaps over 1 eV in r²SCAN, on three oxides and TiCoSb, whose gaps reach 2.2 eV, it fell short of all 14 measured coefficients, typically by a third."}}, "run_times": {"this_property": ["r²SCAN single point, 2 runs (8 atoms): 6 s (54 k-points) and 9 s (256 k-points) on 4 vCPUs (AMD EPYC).", "r²SCAN single point with band energies, 2 runs (8 atoms, 54 k-points): 7 s (bands at 19 k-points) and 7 s (bands at 2 k-points) on 4 vCPUs (AMD EPYC).", "r²SCAN+SOC single point with band energies, 3 runs (8 atoms, 54 k-points): from 14 s (bands at 19 k-points) to 22 s (bands at 64 k-points) on 16 vCPUs (AMD EPYC), summing to 53 s.", "r²SCAN+SOC single point with band energies, 2 runs (8 atoms, 54 k-points, bands at 4 k-points): 12 s each on 4 vCPUs (AMD EPYC).", "Gaussian-process model of a hybrid's correction to the bands, 3 runs: 2 s each on 4 vCPUs (AMD EPYC), summing to 6 s.", "HSE06+SOC single point with band energies, 2 runs (8 atoms, 3×3×3 k-mesh, light settings): 2.4 min (bands at 13 k-points) and 3.6 min (bands at 18 k-points) on 16 vCPUs (AMD EPYC).", "BoltzTraP2, band interpolation and Boltzmann transport (8 atoms, 22 bands, 105 irreducible k-points): 14 s on 4 vCPUs (AMD EPYC).", "BoltzTraP2, band interpolation and search for valleys (8 atoms, 22 bands, 105 irreducible k-points): 10 s on 4 vCPUs (AMD EPYC).", "Together these used 1.9 vCPU-hours."]}}